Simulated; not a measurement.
{"formula": "InTiF4", "space_group": "C2/c", "property": "relaxed structure and formation energy", "method": {"name": "r²SCAN+U (U = 1.4 eV on Ti)", "program": "dft", "known_error": "On oxides and halides with a U in our tests, it missed measured formation enthalpies by 0.03 eV per atom and volumes by 1% on average. Its competing phases and elements may have used any of our builds. Put on one zero, their energies agreed within 0.13 meV per atom in nine of ten, but about one magnetic run in fifty ended in another state."}, "notes": ["The hull is built from a list of measured and predicted phases of these elements, in the same method. Most of those were relaxed by a learned potential and then loosely by DFT, which in a few left the potential's cell as it was.", "The energies of the metals with a U, and of O₂, F₂ and Cl₂, each have a shift that is fitted to measured formation enthalpies.", "In our tests on fluorides of Cr and Co, the method favoured the metal's higher valence by about 0.2 eV per metal atom, which bears on the energy above the hull.", "A label such as F1 counts that element's sites, in the structure's order.", "The formation energy is relative to tetragonal In, Ti's fitted energy and F₂'s fitted energy.", "Our list of phases has no other structure of this formula, so none was compared.", "In our tests on five chlorides and bromides, the gap in r²SCAN with a U was up to 1.5 eV too narrow. We have tested no fluoride, whose gap may be several eV too narrow.", "r²SCAN+U can choose the wrong magnetic order, or give one to a crystal that really has none.", "A U can give moments to a compound with one d electron that really has none, as it does the metal SrVO₃, and VO₂, whose ions really pair."], "caution": "Some of these results are doubtful; see the notes after them.", "structure": {"cell": {"a": 13.225, "b": 5.167, "c": 5.621, "beta": 107.71}, "sites": [["In", "4e", 0, 0.2304, 0.25], ["Ti", "4c", 0.25, 0.25, 0], ["F", "8f", 0.1102, 0.3936, 0.9392], ["F", "8f", 0.207, 0.0546, 0.6734]], "relaxed_in": "r²SCAN+U (U = 1.4 eV on Ti)", "before_relaxation": {"source": "a calculated one from the Open Quantum Materials Database", "space_group": "C2/c", "cell": {"a": 13.157, "b": 5.171, "c": 5.161, "beta": 111.71}, "sites": [["In", "4e", 0, 0.2087, 0.25], ["Ti", "4c", 0.25, 0.25, 0], ["F", "8f", 0.1065, 0.3854, 0.9212], ["F", "8f", 0.2027, 0.0795, 0.6273]]}}, "values": {"formation_energy_eV_per_atom": -3.085, "energy_above_hull_meV_per_atom": 0, "band_gap_eV": 1.77, "gap_is_direct": true, "least_direct_gap_eV": 1.77, "density_g_per_cm3": 4.33, "volume_Å3_per_atom": 15.25, "magnetic_order": "ferromagnetic", "kind_of_order_is_decided_in_this_method": false, "net_moment_μB_per_formula_unit": 1.0, "dimensions_of_bonding": 3, "is_polar": false, "nearest_neighbours_Å": {"Ti–F": 1.92, "In–F": 2.47}, "neighbours": {"In": "4 F (2 at 2.47 and 2 at 2.73 Å) [InF₄, all to one side, with angles of 71, 76, 81 and 144°; 4 more F at 3.17 to 3.25 Å]", "Ti": "6 F (2 at 1.92 and 4 at 2.02 Å) [TiF₆ octahedron]", "F1": "1 Ti at 1.92 Å and 2 In at 2.47 and 2.73 Å", "F2": "2 Ti at 2.02 Å (142° apart)"}, "shortest_distances_of_other_pairs_Å": {"In–In": 3.68, "Ti–Ti": 3.82, "In–Ti": 3.97}, "lowest_mixture_of_other_formulas": [{"formula": "TiF3", "space_group": "C2/c", "share_of_atoms": 0.667, "formation_energy_eV_per_atom": -3.682, "structure_is_from": "the Materials Project"}, {"formula": "InF2", "space_group": "C2/c", "share_of_atoms": 0.25, "formation_energy_eV_per_atom": -2.512, "structure_is_from": "Alexandria"}, {"formula": "In", "share_of_atoms": 0.083}], "energy_above_that_mixture_meV_per_atom": -2}, "notes_on_the_results": {"notes": ["DFT reaches this structure both by itself and after a learned potential has taken the relaxation's first steps. No distortion of lower symmetry was looked for, except any that an order of spins or orbitals brings, so the crystal may be unstable against one.", "Through its 4 F, In shares edges with 2 In, and corners with 4 Ti. Through its 6 F, Ti shares corners with 4 In and 4 Ti (Ti–F–Ti 142°).", "The magnetic order is undecided, since the lowest states are too close to rank with confidence.", "Occupations of the d shells' natural orbitals, out of 1 for each spin, with U = 1.4 eV on Ti: Ti, majority 0.98, 0.20, 0.16, 0.10 × 2 and minority 0.18, 0.15, 0.09 × 2, 0.06.", "The electrons with a U may settle in several states, and this is the lowest that a search found in this cell.", "The band gap is direct, at the zone-boundary point k = (1, 0, 0). Both edges of the gap belong to the majority spin. The conduction bands are as low at Γ, to within 0.01 eV. Here k is in the reciprocal axes of the conventional cell."]}, "run_times": {"relaxation_and_ground_state": ["The learned potential PET-MAD, first guess at the structure, which DFT may not use (12 atoms): 16 s on 4 vCPUs (AMD EPYC).", "r²SCAN+U single point, 18 runs: from 7 s (12 atoms, 36 k-points, light settings) to 28 s (24 atoms, 24 k-points, spin-polarised, light settings) on 4 vCPUs (AMD EPYC), summing to 4.9 min.", "r²SCAN+U single point, 7 runs (spin-polarised, light settings): from 8 s (24 atoms, 24 k-points) to 17 s (24 atoms, 64 k-points) on 16 vCPUs (AMD EPYC), summing to 82 s.", "r²SCAN+U search for the lowest filling of the orbitals, 3 runs (12 atoms, spin-polarised, light settings): from 11 s (15 k-points) to 60 s (16 k-points) on 4 vCPUs (AMD EPYC), summing to 2.1 min.", "r²SCAN+U relaxation, 8 runs (spin-polarised): from 7 s (12 atoms, 36 k-points, 2 steps) to 83 s (24 atoms, 128 k-points, 4 steps) on 16 vCPUs (AMD EPYC), summing to 4.2 min.", "r²SCAN+U single point with band energies, 2 runs (12 atoms, 256 k-points, spin-polarised): 11 s (bands at 10 k-points) and 17 s (bands at 115 k-points) on 16 vCPUs (AMD EPYC).", "Together these used 2.1 vCPU-hours."]}}